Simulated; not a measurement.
{"formula": "TlInRe2O8", "space_group": "P-3m1", "property": "relaxed structure and formation energy", "method": {"name": "r²SCAN", "program": "our DFT code", "known_error": "On oxides and halides in our tests, it missed measured formation enthalpies by 0.07 eV per atom and volumes by 1% on average. Its competing phases and elements may have used any of our builds. Put on one zero, their energies agreed within 0.13 meV per atom in nine of ten, but about one magnetic run in fifty ended in another state."}, "notes": ["A learned potential took the relaxation's first steps, and DFT finished it. No distortion of lower symmetry was looked for, except any that an order of spins or orbitals brings, so the crystal may be unstable against one.", "The values with spin–orbit coupling rest on a further run, with no atom moved. All the others leave it out. In our tests on six compounds, our DFT code and VASP differed by 0.01 eV per atom on average in the coupling's effect on the formation energy.", "The hull is built from a list of measured and predicted phases of these elements, in the same method. Most of those were relaxed by a learned potential and then loosely by DFT, which in a few left the potential's cell as it was.", "In our tests the cohesive energies of 22 transition metals missed by 0.4 eV per atom on average, and a compound carries its elements' errors in proportion.", "Without spin–orbit coupling, which lowers free atoms of Tl, Pb, Bi and Po, the cohesive energy is too high.", "A label such as O1 counts that element's sites, in the structure's order.", "Our list of phases has no other structure of this formula, so none was compared.", "The gap in r²SCAN is typically 20 to 30% too narrow, by our tests.", "With spin–orbit coupling a gap in r²SCAN is usually too narrow, so it needn't be nearer the real one than the gap without."], "values": {"formation_energy_eV_per_atom": -1.574, "energy_above_hull_meV_per_atom": 143, "cohesive_energy_eV_per_atom": 5.1, "band_gap_eV": 2.85, "gap_is_direct": false, "least_direct_gap_eV": 2.99, "density_g_per_cm3": 5.02, "volume_Å3_per_atom": 22.59, "magnetic_order": "none", "formation_energy_with_spin_orbit_eV_per_atom": -1.544, "band_gap_with_spin_orbit_eV": 2.71, "least_direct_gap_with_spin_orbit_eV": 2.89, "dimensions_of_bonding": 3, "is_polar": false, "nearest_neighbours_Å": {"Re–O": 1.72, "In–O": 2.75, "Tl–O": 2.89}, "neighbours": {"Tl": "6 O at 2.89 Å", "In": "6 O at 2.75 Å", "Re": "4 O (1 at 1.72 and 3 at 1.73 Å) [ReO₄ tetrahedron]", "O1": "1 Re at 1.72 Å", "O2": "1 Re at 1.73 Å, 1 In at 2.75 Å and 1 Tl at 2.89 Å"}, "shortest_distances_of_other_pairs_Å": {"Tl–Re": 3.88}, "lowest_mixture_of_other_formulas": [{"formula": "TlReO4", "space_group": "I4_1/a", "share_of_atoms": 0.5, "formation_energy_eV_per_atom": -1.662, "structure_is_from": "our own calculations"}, {"formula": "In2O3", "space_group": "Ia-3", "share_of_atoms": 0.208, "formation_energy_eV_per_atom": -1.851, "structure_is_from": "the Materials Project"}, {"formula": "ReO3", "space_group": "Pm-3m", "share_of_atoms": 0.167, "formation_energy_eV_per_atom": -1.765, "structure_is_from": "the Materials Project"}, {"formula": "ReO2", "space_group": "Pbcn", "share_of_atoms": 0.125, "formation_energy_eV_per_atom": -1.644, "structure_is_from": "the Materials Project"}], "energy_above_that_mixture_meV_per_atom": 143}, "structure": {"cell": {"a": 6.111, "c": 8.38}, "sites": [["Tl", "1a", 0, 0, 0], ["In", "1b", 0, 0, 0.5], ["Re", "2d", "1/3", "2/3", 0.1935], ["O", "2d", "1/3", "2/3", 0.9878], ["O", "6i", 0.1784, 0.8216, 0.2611]], "relaxed_in": "r²SCAN", "before_relaxation": {"source": "a calculated one from the Alexandria database", "space_group": "P-3m1", "cell": {"a": 6.278, "c": 8.447}, "sites": [["Tl", "1a", 0, 0, 0], ["In", "1b", 0, 0, 0.5], ["Re", "2d", "1/3", "2/3", 0.1972], ["O", "2d", "1/3", "2/3", 0.9903], ["O", "6i", 0.1801, 0.8199, 0.2646]]}}, "notes_on_the_results": {"notes": ["Through its 6 O, Tl shares faces with 2 In, and corners with 6 Re. Through its 6 O, In shares faces with 2 Tl, and corners with 6 Re. Through its 4 O, Re shares corners with 3 Tl and 3 In.", "The formation energy is relative to hcp Tl, tetragonal In, hcp Re and O₂ molecules.", "No moments survive from a start with parallel spins.", "The band gap is indirect, from K to A. The least direct gap lies at a point near k = (0.29, 0.34, 0.48). Here k is in the reciprocal axes of the conventional cell."]}, "run_times": {"relaxation_and_ground_state": ["The learned potential PET-MAD, first guess at the structure, which DFT may not use (12 atoms): 12 s on 4 vCPUs (Intel Xeon).", "Our DFT code, r²SCAN single point, 2 runs (12 atoms, 36 k-points): 6 s and 15 s (spin-polarised) on 4 vCPUs (Intel Xeon).", "Our DFT code, r²SCAN relaxation (12 atoms, 36 k-points, 8 steps): 18 s on 4 vCPUs (Intel Xeon).", "Our DFT code, r²SCAN relaxation (12 atoms, 144 k-points, 2 steps): 5 s on 16 vCPUs (Intel Xeon).", "Our DFT code, r²SCAN single point with band energies, 4 runs (12 atoms, 36 k-points): from 11 s to 18 s (both of those: bands at 42 k-points) on 4 vCPUs (Intel Xeon), summing to 60 s.", "Our DFT code, r²SCAN+SOC single point with band energies, 2 runs (12 atoms, 36 k-points): 9 s (bands at 11 k-points) and 10 s (with a search for the band edges over many further k-points) on 16 vCPUs (Intel Xeon).", "Together these used 14 vCPU-minutes."]}}